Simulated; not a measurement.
{"formula": "KBeAlH6", "space_group": "P312", "property": "spin–orbit splittings at the band edges", "method": {"name": "r²SCAN with spin–orbit coupling", "program": "dft", "known_error": "In our tests on 11 semiconductors with no atom heavier than tellurium, r²SCAN's split-off energies were typically 5% under the measured ones (in Carrier and Wei, arXiv:cond-mat/0403409), while its gaps are usually too narrow, and its spin splittings have had only one test against measurement (Sakano et al., arXiv:1205.3005)."}, "notes": ["The bands, and so the gap, were made self-consistent with spin–orbit coupling, with no atom moved.", "Coordinates of k are in the reciprocal axes of the conventional cell.", "The remaining notes are on the crystal's structure and ground state.", "The gap in r²SCAN is typically 20 to 30% too narrow, by our tests."], "structure": {"cell": {"a": 4.402, "c": 5.696}, "sites": [["K", "1a", 0, 0, 0], ["Be", "1d", "1/3", "2/3", 0.5], ["Al", "1f", "2/3", "1/3", 0.5], ["H", "6l", 0.0163, 0.3795, 0.6648]], "relaxed_in": "r²SCAN", "starting_structure": "a calculated one from the Alexandria database"}, "values": {"r²SCAN_gap_without_the_coupling_eV": 3.01, "r²SCAN_gap_with_the_coupling_eV": 3.01, "valence_top_at": "near k = (0, 0, 0.04)", "conduction_bottom_at": "Γ", "valence_spin_splitting_meV": 4, "valence_spin_splitting_coefficient_α_eV_Å": 0.13, "conduction_spin_splitting_meV": 0, "conduction_spin_splitting_coefficient_α_eV_Å": "under 0.05"}, "ground_state": {"method": "r²SCAN", "program": "dft", "energy_above_hull_meV_per_atom": 64, "magnetic_order": "none"}, "notes_on_the_results": {"notes": ["Without the coupling, neither edge is a threefold level that lies clear of the other bands, so no split-off energy is given.", "Spins at the valence edge: the band's two branches lie 4.1 meV apart. The edge lies 0.046 Å⁻¹ from Γ, where time reversal makes them meet, and 2.4 meV higher than the band there. Near Γ they part by 2αk, with a linear coefficient α of 0.13 eV Å along [0 0 1] and next to nothing across it. The spins keep mostly to one axis, along [0 0 1]. Their component along it makes up 100% of their squared length, with each direction of k weighted by its splitting squared. Rashba's pattern makes up 0% of the spins' squared length, with the same weights.", "Spins at the conduction edge: the band's two branches lie within 1 meV of each other. Near Γ they have no splitting that is linear in k, or one with a coefficient under 0.05 eV Å."]}, "run_times": {"this_property": ["r²SCAN+SOC single point with band energies (9 atoms, 100 k-points, with a search for the band edges over many further k-points): 7 s on 16 vCPUs (Intel Xeon)."]}}